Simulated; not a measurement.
{"formula": "C24H20AsI", "space_group": "I-4", "property": "Bader charges", "method": {"name": "r²SCAN+rVV10, with Bader's analysis of the density", "program": "our DFT code", "known_error": "In our tests on over 100 crystals, our DFT code's and VASP's mean charges of an element differed by 0.01 e in the median, and by about 0.3 e at most, in perchlorates, where our DFT code's match a calculation with all the electrons."}, "notes": ["Sites are numbered by element in the order of the structure's list, and are given only where an element's atoms differ by 0.05 e or more.", "A Bader charge is not an oxidation state: in a salt it's usually smaller, and in an alloy it also counts how the atoms share the space.", "Our own script averages the atoms' charges, and gives any maximum of the density on a bond between two like atoms of a non-metal or metalloid to those atoms.", "The values leave out spin–orbit coupling.", "The remaining notes are on the crystal's structure and ground state.", "In a crystal of molecules, the gap in r²SCAN+rVV10 was typically 35 to 45% narrower than by G₀W₀ in our tests.", "With spin–orbit coupling a gap in r²SCAN+rVV10 is usually too narrow, so it needn't be nearer the real one than the gap without."], "structure": {"cell": {"a": 11.993, "c": 6.676}, "sites": [["C", "8g", 0.0457, 0.2175, 0.8339], ["C", "8g", 0.0644, 0.8422, 0.2945], ["C", "8g", 0.0751, 0.105, 0.833], ["C", "8g", 0.0977, 0.2893, 0.6996], ["C", "8g", 0.1378, 0.7885, 0.423], ["C", "8g", 0.1798, 0.2494, 0.5711], ["H", "8g", 0.0228, 0.1819, 0.2932], ["H", "8g", 0.0164, 0.7504, 0.9366], ["H", "8g", 0.0731, 0.3762, 0.6932], ["H", "8g", 0.1075, 0.7216, 0.5168], ["H", "8g", 0.1947, 0.7184, 0.0359], ["As", "2a", 0, 0, 0], ["I", "2c", 0, 0.5, 0.25]], "relaxed_in": "r²SCAN+rVV10", "starting_structure": "a measured one from the Crystallography Open Database"}, "values": {"mean_charges_e": {"C": -0.09, "H": 0.08, "As": 1.46, "I": -0.77}, "charges_of_unlike_sites_e": {"C1": -0.02, "C2": -0.03, "C3": -0.42, "C4": -0.03, "C5": -0.02, "C6": -0.04}, "mean_basin_volumes_Å3": {"C": 11.5, "H": 6.3, "As": 12.9, "I": 62.9}}, "ground_state": {"method": "r²SCAN+rVV10", "program": "our DFT code", "energy_above_hull_meV_per_atom": 183, "magnetic_order": "none"}, "notes_on_the_results": {"notes": ["The remaining notes are on the crystal's structure and ground state.", "Its volume ends 6% smaller than in the measured structure from which it began. The calculation leaves out thermal and zero-point expansion."]}, "run_times": {"this_property": ["Our DFT code, r²SCAN+rVV10 single point with Bader charges (46 atoms, 96 k-points): 27 s on 16 vCPUs (AMD EPYC)."]}}